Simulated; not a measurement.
{"formula": "Zr2NiRh5", "space_group": "Pbam", "property": "optical response and colour of a metal", "method": {"name": "r²SCAN", "program": "dft", "known_error": "In our tests on 21 metals, its reflectance near 633 nm missed the measured one by 4 percentage points in the median, but by 19 to 28 in copper, TiN and AuAl₂, and in an earlier test by 38 in VN."}, "notes": ["The spectrum is that of independent particles, without local fields or spin–orbit coupling. The free electrons' damping isn't calculated, but taken as 0.1 eV. The transitions between bands are smeared by 0.1 eV, and their lifetimes, which would smooth peaks and dips, are left out.", "A reflectance is a flat surface's at normal incidence, and the colour is that of its mirror reflection in daylight. They and ε are means over polarisations. The film is free-standing and has that mean ε, and the sunlight is AM1.5G. The sphere is far smaller than the wavelength, and a value for a range is a mean over photon energy. The dip is the lowest clear local minimum from 390 to 750 nm, and its place is only rough.", "The lowest plasmon is taken as the first energy at which ε₁ rises through zero with an ε₂ under 2, or under 5 if that zero is sharp. The strongest peak of energy loss can lie far higher. Over 8 eV ε₁ often grazes zero, so the plasmon can be many eV wide, and another zero could have counted. Its energy hasn't been tested against measurement."], "structure": {"cell": {"a": 5.502, "b": 10.99, "c": 3.922}, "sites": [["Zr", "4g", 0.243, 0.3745, 0], ["Ni", "2b", 0, 0, 0.5], ["Rh", "2d", 0, 0.5, 0.5], ["Rh", "4g", 0.2379, 0.1221, 0], ["Rh", "4h", 0.0096, 0.7512, 0.5]], "relaxed_in": "r²SCAN", "starting_structure": "a guess, made by putting other elements into another crystal's structure, and relaxing or resizing it with learned potentials"}, "values": {"unscreened_plasma_energy_of_free_electrons_eV": 4.82, "least_unscreened_plasma_energy_over_polarisations_eV": 4.49, "polarisation_of_plasmon_and_onset": "along a", "lowest_plasmon_eV": 9.94, "interband_onset_eV": null, "reflectance_percent": {"450 nm": 58, "550 nm": 49, "633 nm": 48, "650 nm": 51}, "permittivity_at_633_nm": {"ε1": 2.4, "ε2": 16}, "dip_in_reflectance": {"wavelength_nm": 610, "reflectance_percent": 46}, "interband_ε2": {"0.5 eV": 39, "0.75 eV": 44, "1 eV": 53, "1.25 eV": 45, "1.5 eV": 31, "2 eV": 16, "3 eV": 24, "5 eV": 10}, "colour_CIELAB": {"L*": 76, "a*": -1, "b*": -8, "C*": 8}, "sunlight_absorbed_by_an_opaque_piece_percent": 39, "daylight_through_a_10_nm_film_percent": 21, "width_of_hyperbolic_range_eV": 0.0, "absorption_of_a_small_sphere_in_water_um2_per_um3": {"400 to 700 nm": 9.9, "700 to 1350 nm": 4.1}, "mean_interband_ε2_from_800_to_2500_nm": 43}, "ground_state": {"method": "r²SCAN", "program": "dft", "energy_above_hull_meV_per_atom": 6, "magnetic_order": "none"}, "notes_on_the_results": {"notes": ["The free electrons' plasma energy is 4.82 eV (5.1 along a, 4.5 along b and 4.9 along c). The plasmon is given for light polarised along a, where the crystal conducts best. That polarisation's ε₁ first rises through zero at 0.72 eV, but with an ε₂ of 51 that is too damped to count as a plasmon. The lowest zero that is sharp, or has little loss, is the plasmon at 9.94 eV.", "Up to 8 eV, the mean ε₂ of the transitions between bands has local peaks of 54 at 1.0 eV and 31 at 2.6 eV. For light polarised along a, the ε₂ of the transitions between bands is already over 1 at 0.3 eV, the lowest energy that is looked at, so no onset is given. A clear window, in which it stays under 1 just above the plasmon, is looked for only where the plasmon lies under 5 eV.", "At 633 nm, depending on the polarisation, it reflects 46% along a, 47% along b and 51% along c, a contrast of 5 points.", "Between 0.5 and 5 eV, a small sphere of it in water absorbs with its most prominent peak at 1.92 eV, where its cross-section for each volume is 12 μm² per μm³ and ε is 1.1 + 15i for the polarisation that absorbs most. By 5 eV that cross-section has risen further, to 43. The sphere's plasmon needs ε₁ near −3.5 and a small ε₂.", "From 0.73 eV to 0.93 eV, ε₁ is negative for one polarisation and positive for another, and that is the widest of several such stretches. But to count as hyperbolic it has to be larger in size than ε₂ in both, and no such range is 0.05 eV wide. Within that stretch it comes nearest at 0.80 eV, where ε is 3.6 + 57i along a, 0.48 + 56i along b and −5.7 + 43i along c."]}, "run_times": {"this_property": ["r²SCAN single point with independent-particle optics (16 atoms, 252 k-points, 126-point k-mesh for the optics, 285 bands, k·p interpolation between the k-points): 6.2 min on 4 vCPUs (AMD EPYC)."]}}